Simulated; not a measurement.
{"formula": "Li2BaTiSe4", "space_group": "I-42m", "property": "refractive index and optical absorption", "method": {"name": "r²SCAN+rVV10 by independent particles, moved to HSE06's gap, without excitons, local fields, phonons or spin–orbit coupling", "program": "dft", "known_error": "In our tests on 54 crystals with direct gaps over 1.2 eV, it missed the refractive index measured below the gap by 3% on average, while Abbe numbers were about a quarter too high, and absorption near the edge was often only half the measured."}, "notes": ["The onsets share the error of HSE06's gap. In our tests on 150 semiconductors to which it gave 1 to 4 eV, HSE06 missed the measured gap by 0.3 eV on average, and was up to about 1 eV too narrow in ionic ones.", "Coordinates of k are in the reciprocal axes of the conventional cell.", "The remaining notes are on the crystal's structure and ground state.", "The gap in r²SCAN+rVV10 is typically 20 to 30% too narrow, by our tests."], "structure": {"cell": {"a": 7.01, "c": 8.417}, "sites": [["Li", "4d", 0, 0.5, 0.25], ["Ba", "2a", 0, 0, 0], ["Ti", "2b", 0, 0, 0.5], ["Se", "8i", 0.1966, 0.1966, 0.3359]], "relaxed_in": "r²SCAN+rVV10", "starting_structure": "a calculated one from the Alexandria database"}, "values": {"refractive_index_at_long_wavelengths": 2.38, "electronic_permittivity": 5.67, "refractive_index_at_589_nm": 2.6, "refractive_index_at_589_nm_by_polarisation": {"across c": 2.59, "along c": 2.62}, "birefringence_at_long_wavelengths": 0.005, "birefringence_at_589_nm": 0.03, "abbe_number": null, "onset_of_direct_absorption_at_1_per_μm_eV": 2.58, "onset_above_band_gap_eV": 0.06, "onset_of_direct_absorption_at_10_per_μm_eV": 3.07, "direct_absorption_at_589_nm_per_μm": 0, "efficiency_of_an_ideal_solar_cell_0.5_μm_thick_by_direct_absorption_percent": 10.5}, "ground_state": {"method": "r²SCAN+rVV10", "program": "dft", "energy_above_hull_meV_per_atom": 34, "magnetic_order": "none"}, "notes_on_the_results": {"notes": ["Every transition is moved up by 0.66 eV, which makes the least direct gap 2.52 eV, as in HSE06. That is also its band gap.", "The transition across r²SCAN+rVV10's least direct gap, at the zone-boundary point k = (0, 0, 1), is weak: its Kane energy 2|p|²/m is 0.59 eV, as a mean over polarisations (0.00 across c and 1.8 along c). That is summed over the 2 transitions within about 0.03 eV of the lowest. The first transition at that point whose mean Kane energy is 1 eV or more lies 1.25 eV higher.", "Some polarisation reaches 1 per μm at 2.53 eV, and at 2.85 eV all of them do, a spread of 0.31 eV. By axis, it is first reached at 2.85 eV across c and 2.53 eV along c.", "Up to 10 eV, the mean ε₂, smoothed by 0.1 eV, has peaks of 4.6 at 3.4 eV, 8.4 at 4.1 eV, 9.8 at 4.7 eV and 5.9 at 7.5 eV.", "The mean index rises by 0.2657 from 656 to 486 nm, for an Abbe number of 6.0, which doesn't count, since the crystal absorbs at or near those wavelengths.", "Sunlight (AM1.5G) offers 5.9 mA/cm² above the band gap of 2.52 eV, of which a film 500 nm thick on a mirror, with no reflection at its front, absorbs 5.2. With only the radiative loss of a perfect absorber with that gap, a film's efficiency would be 10.5%."]}, "run_times": {"this_property": ["HSE06 single point with band energies (8 atoms, 75 k-points, bands at 4 k-points): 12 s on 16 vCPUs (AMD EPYC).", "r²SCAN+rVV10 single point with independent-particle optics (8 atoms, 5×5×5 k-mesh, 94 bands, k·p interpolation between the k-points): 37 s on 4 vCPUs (Intel Xeon).", "r²SCAN+rVV10 single point with independent-particle optics (8 atoms, 5×5×5 k-mesh, 1 k-point for the optics, 25 empty bands): 20 s on 4 vCPUs (Intel Xeon).", "Together these used 7.0 vCPU-minutes."]}}